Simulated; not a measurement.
{"formula": "K2UCl6", "space_group": "P-1", "property": "Bader charges", "method": {"name": "r²SCAN+U (U = 1 eV on uranium), with Bader's analysis of the density", "program": "our DFT code", "known_error": "In our tests on over 100 crystals, our DFT code's and VASP's mean charges of an element differed by 0.01 e in the median, and by about 0.3 e at most, in perchlorates, where our DFT code's match a calculation with all the electrons."}, "notes": ["A Bader charge is not an oxidation state: in a salt it's usually smaller, and in an alloy it also counts how the atoms share the space.", "Our own script averages the atoms' charges, and gives any maximum of the density on a bond between two like atoms of a non-metal or metalloid to those atoms.", "The values leave out spin–orbit coupling.", "The remaining notes are on the crystal's structure and ground state.", "The ground state's moments on uranium are the spins alone, without the orbital moments that spin–orbit coupling brings. The real moments on uranium, and their order, may be quite different, or they may vanish.", "An order of f orbitals can distort a crystal far more here than it really does.", "In our tests on UO₂, CeO₂ and CeF₃, the gap in r²SCAN+U was about 1 to 3 eV too narrow (against the measured gaps in Chen and Kaltsoyannis, J. Phys. Chem. C 126, 11426, 2022; Lukens et al., Chemical Science, 2023; and Itoh et al., Journal of Luminescence, 2009).", "With spin–orbit coupling a gap in r²SCAN+U is usually too narrow, so it needn't be nearer the real one than the gap without.", "r²SCAN+U can choose the wrong magnetic order, or give one to a crystal that really has none."], "caution": "The crystal's structure or ground state is in some doubt; see the notes after the results.", "values": {"mean_charges_e": {"K": 0.88, "U": 2.44, "Cl": -0.7}, "mean_basin_volumes_Å3": {"K": 22.2, "U": 19.1, "Cl": 36.2}}, "structure": {"cell": {"a": 6.381, "b": 7.552, "c": 7.636, "alpha": 60.4, "beta": 65.81, "gamma": 80.97}, "sites": [["K", "2i", 0.1574, 0.6738, 0.6144], ["U", "1a", 0, 0, 0], ["Cl", "2i", 0.2235, 0.0738, 0.1815], ["Cl", "2i", 0.2289, 0.6789, 0.0012], ["Cl", "2i", 0.2805, 0.2538, 0.5935]], "relaxed_in": "r²SCAN+U (U = 1 eV on uranium)", "starting_structure": "a calculated one, made by putting other elements into a structure from the Materials Project or the Crystallography Open Database and relaxing it with the learned potential PET-OMat"}, "ground_state": {"method": "r²SCAN+U", "program": "our DFT code", "energy_above_hull_meV_per_atom": 9, "magnetic_order": "ferromagnetic", "kind_of_order_is_decided_in_this_method": false}, "notes_on_the_results": {"notes": ["The basins leave out 4% of the cell, where the density is under 0.001 electrons per bohr³.", "The remaining notes are on the crystal's structure and ground state.", "The crystal's relaxation moved far from the starting structure.", "The crystal's relaxation began in space group C2/m with 9 atoms in the primitive cell, and didn't keep that symmetry.", "The crystal lies 9 meV per atom above another structure of this formula, one from Alexandria in space group P2_1/c.", "The magnetic order is undecided, since the lowest states are too close to rank with confidence."]}, "run_times": {"this_property": ["Our DFT code, r²SCAN+U single point with Bader charges (9 atoms, 160 k-points, spin-polarised): 55 s on 16 vCPUs (Intel Xeon)."]}}